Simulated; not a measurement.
{"formula": "Ca3Ga2O6", "space_group": "I4/mmm", "property": "a calculation that gave no result", "of": {"calculation": "a search for hops in a learned potential", "settings": {"ion": "O", "by": "interstitial"}}, "method": {"name": "a search for hops in a learned potential, for the crystal as relaxed in r²SCAN", "program": "UPET 0.3.1, and the DFT code"}, "notes": ["The remaining notes are on the crystal's structure and ground state.", "The gap in r²SCAN is typically 20 to 30% too narrow, by our tests."], "structure": {"cell": {"a": 3.766, "c": 18.958}, "sites": [["Ca", "2a", 0, 0, 0], ["Ca", "4e", 0, 0, 0.1821], ["Ga", "4e", 0, 0, 0.3977], ["O", "4e", 0, 0, 0.2999], ["O", "8g", 0, 0.5, 0.0818]], "relaxed_in": "r²SCAN", "starting_structure": "a calculated one from the Open Quantum Materials Database"}, "ground_state": {"method": "r²SCAN", "program": "dft", "energy_above_hull_meV_per_atom": 68, "magnetic_order": "none"}, "notes_on_the_results": {"notes": ["No barrier is given for interstitial O, since the search in the learned potential failed to reach the saddle of a hop that may decide the barrier, and a second search, in PET-OMat, gave no sound path either. So DFT had no sound path to calculate. The search ran in the learned potential PET-MAD, in a supercell of 99 atoms that repeats every 11.3 Å, with the crystal's lattice held. The interstitial and its saddles were then relaxed again in a cell of 198 atoms (12.4 Å), whose energies are given. The potential has no notion of charge. In PET-MAD the perfect supercell is slightly unstable: relaxed from small random shifts, its atoms end up to 0.31 Å from their sites, and its energy falls by 1.7 meV per atom, or 0.17 eV in all. The hops are those of the distorted supercell, with one of each kind standing for the rest. The interstitial can rest in several forms. Form A is at (0.49, 0.50, 0.00), with 2 Ga at 1.87 Å, 4 Ca at 2.38 to 2.68 Å and 8 O at 2.56 to 2.73 Å. Form B, which is 0.76 eV higher, is at (0.00, 0.21, 0.29), with 1 Ga at 2.16 Å and 1 O at 1.51 Å. Form C, which is 1.17 eV higher, is a pair of O atoms 3.03 Å apart that share one O1 site. Form D, which is 1.17 eV higher, is at (0.00, 0.50, 0.14), with 1 Ga at 1.98 Å and 1 O at 1.48 Å. Energies are counted from the interstitial's lowest form. The interstitial's lowest hops are one from form B to form B, in which 2 atoms move together, by 0.82 and 0.82 Å, with its saddle at 1.09 eV (0.33 in the smaller cell); one from form B to form C, in which 3 atoms move together, by 3.56, 0.82 and 0.81 Å, at 1.24 eV; one from form B to form B, in which 2 atoms move together, by 2.98 and 0.82 Å, at 1.61 eV (0.95 in the smaller cell). Of 40 candidate hops, 3 were followed to a saddle. As the potential relaxes them, without DFT, the hops that it followed to a saddle cross the crystal in the ab plane at 1.24 eV, which is at best an upper limit. That figure doesn't count as a value. Halfway along, and roughly relaxed by the potential in the smaller cell, 2 hops whose saddles weren't reached lie at 0.07 eV and 0.66 eV. The search broke down there, so that is no result. One of their bands had its highest image at 1.27 eV when given up, which is no result either. The search was then repeated with PET-OMat as the potential. As the potential relaxes them, without DFT, the hops that it followed to a saddle cross the crystal along a, or along a like direction in a separate row at 0.94 eV, which is at best an upper limit. That figure doesn't count as a value. Halfway along, and roughly relaxed by the potential in the smaller cell, one hop whose saddle wasn't reached lies at 0.71 eV. The search broke down there, so that is no result. Every barrier, place, length and energy here, but the perfect crystal's, comes from structures that the learned potential relaxed and DFT didn't. Fixed settings of the search for hops, unless a run says otherwise: BFGS relaxes the defect's forms to 0.015 eV/Å or for 150 steps, whichever comes first. Each hop is first relaxed halfway along, in up to 5 of the roomiest ways past the atoms in between. Only hops that may bear on a barrier, and a few more, get a band, by one of those ways. Another way gets one only if its middle lies below that band's top, so a lower way can be missed. A band starts with 5 to 9 images between its ends, and has springs of 1 eV/Å² and the improved tangent. FIRE moves it to 0.3 eV/Å or for 25 steps, and then, with its top image climbing and looser limits for the others, to 0.04 eV/Å or for 80 steps. A band that passes a resting place is split there. A top image that hasn't settled is then moved on its own, by BFGS. A hop is given up if its ends relax to other places, if over 0.12 eV/Å is left on its top image, or if an atom jumps over 2.2 Å between images. In a larger cell BFGS relaxes each form and saddle to 0.01 eV/Å or for 110 steps, with a saddle kept from moving along its unstable mode, or along its band if none is found. It counts as lost there if its fastest atom's distance to one of its 4 nearest neighbours changes by over 0.3 Å. Any band still running 120 minutes into the search is stopped, and so is any relaxation at 180 minutes. Fixed settings of the denser bands in PET-MAD: up to 12 hops that still have no saddle, and may decide the easiest path or the barrier that was asked for, get such bands from two starts, and keep the lower. Those have 7 to 35 images between their ends, whatever number the run has set, and springs of 5 eV/Å². FIRE moves them whole for up to 250 steps, and only then do their top images climb, by BFGS. They are given up 220 minutes into the search, and in this potential the search's other two limits on time are 180 minutes longer than usual. Within one search, any second potential only recalculates the energies, with no atom moved, and its figures aren't given here."]}, "run_times": {"this_calculation": ["The learned potential PET-MAD, relaxations and nudged elastic bands for an interstitial's hops, then single points of the smaller cell in PET-OMat (100 atoms, at least 3 paths, minima and saddles relaxed again with 199 atoms): 4.4 h on 16 vCPUs (AMD EPYC).", "The learned potential PET-OMat, relaxations and nudged elastic bands for an interstitial's hops, then single points of the smaller cell in PET-MAD (100 atoms, at least 12 paths, minima and saddles relaxed again with 199 atoms): 1.8 h on 16 vCPUs (Intel Xeon).", "Together these used 99 vCPU-hours."]}}